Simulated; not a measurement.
{"formula": "Ag3PdCl8", "space_group": "R-3m", "property": "magnetic ground state among collinear orders", "method": {"name": "r²SCAN+rVV10", "program": "dft", "known_error": "On oxides and halides that come out as metals without a U in our tests, it told rightly whether a magnet has a net moment or is an antiferromagnet in 25 of 44, and gave moments to 32 of 38 that have no magnetic order. Its competing phases and elements may have used any of our builds. Put on one zero, their energies agreed within 0.13 meV per atom in nine of ten, but about one magnetic run in fifty ended in another state."}, "notes": ["The moments are spins alone, and a site's is that within a sphere whose radius is about 0.4 of its atom's shortest bond.", "A label such as Cl1 counts that element's sites, in the structure's order.", "Without a U, r²SCAN+rVV10 can turn an insulating oxide or halide with moments into a metal.", "r²SCAN+rVV10 can give a metal moments that are too large, or that the real one lacks, and can choose the wrong order."], "caution": "Some of these results are doubtful; see the notes after them.", "structure": {"cell": {"a": 7.8, "c": 16.377}, "sites": [["Ag", "9d", 0.5, 0, 0.5], ["Pd", "3b", 0, 0, 0.5], ["Cl", "6c", 0, 0, 0.2334], ["Cl", "18h", 0.1403, 0.8597, 0.5832]], "relaxed_in": "r²SCAN+rVV10", "starting_structure": "a calculated one from the Alexandria database"}, "values": {"magnetic_order": "ferromagnetic", "kind_of_order_is_decided_in_this_method": false, "net_moment_μB_per_formula_unit": 1.0, "magnetisation_T": 0.041, "site_moments_μB": {"Ag": 0.15, "Cl1": 0.14}, "spin_polarisation_at_fermi_level_percent": -93, "whole_band_gap_of_the_insulating_spin_eV": 0.17, "list_of_orders": [{"order": "parallel spins", "energy_meV_per_magnetic_atom": 0}, {"order": "no moments", "energy_meV_per_magnetic_atom": 14.1}]}, "ground_state": {"method": "r²SCAN+rVV10", "program": "dft", "energy_above_hull_meV_per_atom": 42}, "notes_on_the_results": {"notes": ["By their coarse meshes of k-points, the list's energies can be several meV off.", "The polarisation is averaged over about 0.1 eV, and is negative since it favours the minority spin.", "The crystal's relaxation began in space group C2/m with 12 atoms in the primitive cell, and ended within 0.03 Å of the higher symmetry of space group R-3m.", "The magnetic order is undecided, since a rougher run with opposed spins, which are slight within the atomic spheres, ended near or below parallel spins and wasn't followed up. The values are for the lowest of the other states.", "No state is clearly lower than this one, of those found from 13 collinear starts. The list's distances and energies, per Ag, are from rougher runs with fewer k-points, on the structure relaxed from parallel spins. With the two compared states relaxed and with the full k-points, the best other state lies 14.5 meV per Ag higher. One rougher run, whose opposed spins are slight within the atomic spheres, ended 1.8 meV per Ag above parallel spins, and isn't counted among the other states. So parallel spins may lead by less or not at all.", "It is a half-metal, with its gap in the majority spin. The polarisation's average reaches an edge of that gap, so the polarisation isn't a half-metal's 100% in the other spin, and the crystal may only be near one."]}}